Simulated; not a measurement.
{"formula": "In3S4", "space_group": "Fd-3m", "property": "shifts of the vibrations at Γ with pressure", "method": {"name": "harmonic modes at Γ, from force constants by perturbation theory in r²SCAN, in cells with 2% less and more volume, with the shape and atoms relaxed", "program": "The DFT code, with our own scripts for the modes and their slopes", "known_error": "In our only test on a metal, Sb, the slope was nearly twice the measured one, while in 14 insulators without moments, half of 62 measured slopes, all under 10 cm⁻¹ per GPa, were met within 0.4."}, "notes": ["A Grüneisen parameter is −d ln ν/d ln V, and a slope is that times the frequency over the bulk modulus, both at zero pressure and 0 K.", "Under 50 cm⁻¹ neither a Grüneisen parameter nor a slope counts as a value, since a small error in the forces can change them much.", "In our tests, two codes' Grüneisen parameters differed by up to 0.15 for lines above 170 cm⁻¹, and mostly by up to 0.4 for those from 90 to 150, and none under 90 was compared. For a line near 90 cm⁻¹ that pressure softens fast, they were −5.9 and −4.4.", "The k-points can move a metal's low modes far: in our tests a denser mesh raised one by half in one metal, and made a large imaginary one real in another.", "The remaining notes are on the crystal's structure and ground state.", "A real form can lie above another if it is made at high pressure or temperature. DFT can also misrank two forms, as r²SCAN puts rutile above anatase, and hcp Co above bcc."], "caution": "Some of these results are doubtful; see the notes after them.", "values": {"highest_mode_slope_cm-1_per_GPa": 11.3, "highest_mode_gruneisen_parameter": 2.46, "least_gruneisen_parameter_of_modes_from_50_cm-1": -0.9, "modes": [{"frequency_cm-1": 49, "symmetry": "T2u", "allowed_in": "neither Raman nor infrared", "gruneisen_parameter": null, "slope_cm-1_per_GPa": null, "kinetic_energy_and_motion": "In 88%"}, {"frequency_cm-1": 64, "symmetry": "T1u", "allowed_in": "infrared", "gruneisen_parameter": -0.9, "slope_cm-1_per_GPa": -0.9, "kinetic_energy_and_motion": "In 84%, S 16%"}, {"frequency_cm-1": 74, "symmetry": "Eu", "allowed_in": "neither Raman nor infrared", "gruneisen_parameter": 0.3, "slope_cm-1_per_GPa": 0.4, "kinetic_energy_and_motion": "In 94%"}, {"frequency_cm-1": 88, "symmetry": "T2g", "allowed_in": "Raman", "gruneisen_parameter": 0.9, "slope_cm-1_per_GPa": 1.3, "kinetic_energy_and_motion": "In 89%"}, {"frequency_cm-1": 149, "symmetry": "A2u", "allowed_in": "neither Raman nor infrared", "gruneisen_parameter": 1.4, "slope_cm-1_per_GPa": 3.2, "kinetic_energy_and_motion": "In 100%"}, {"frequency_cm-1": 162, "symmetry": "Eg", "allowed_in": "Raman", "gruneisen_parameter": 1.6, "slope_cm-1_per_GPa": 4.1, "kinetic_energy_and_motion": "S 100%"}, {"frequency_cm-1": 163, "symmetry": "T1g", "allowed_in": "neither Raman nor infrared", "gruneisen_parameter": 1.7, "slope_cm-1_per_GPa": 4.5, "kinetic_energy_and_motion": "S 100%"}, {"frequency_cm-1": 166, "symmetry": "T1u", "allowed_in": "infrared", "gruneisen_parameter": 1.2, "slope_cm-1_per_GPa": 3.0, "kinetic_energy_and_motion": "In 99%"}, {"frequency_cm-1": 187, "symmetry": "T1u", "allowed_in": "infrared", "gruneisen_parameter": 1.66, "slope_cm-1_per_GPa": 4.8, "kinetic_energy_and_motion": "S 68%, In 32%; stretches In–S"}, {"frequency_cm-1": 203, "symmetry": "T2u", "allowed_in": "neither Raman nor infrared", "gruneisen_parameter": 1.59, "slope_cm-1_per_GPa": 5.0, "kinetic_energy_and_motion": "S 88%; stretches In–S"}, {"frequency_cm-1": 218, "symmetry": "T2g", "allowed_in": "Raman", "gruneisen_parameter": 1.14, "slope_cm-1_per_GPa": 3.9, "kinetic_energy_and_motion": "S 97%"}, {"frequency_cm-1": 240, "symmetry": "Eu", "allowed_in": "neither Raman nor infrared", "gruneisen_parameter": 1.16, "slope_cm-1_per_GPa": 4.4, "kinetic_energy_and_motion": "S 94%; stretches In–S"}, {"frequency_cm-1": 255, "symmetry": "A1g", "allowed_in": "Raman", "gruneisen_parameter": 2.79, "slope_cm-1_per_GPa": 11.2, "kinetic_energy_and_motion": "S 100%; stretches In–S"}, {"frequency_cm-1": 260, "symmetry": "T2g", "allowed_in": "Raman", "gruneisen_parameter": 2.62, "slope_cm-1_per_GPa": 10.7, "kinetic_energy_and_motion": "S 92%; stretches In–S"}, {"frequency_cm-1": 274, "symmetry": "T1u", "allowed_in": "infrared", "gruneisen_parameter": 2.3, "slope_cm-1_per_GPa": 9.9, "kinetic_energy_and_motion": "S 88%; stretches In–S"}, {"frequency_cm-1": 292, "symmetry": "A2u", "allowed_in": "neither Raman nor infrared", "gruneisen_parameter": 2.46, "slope_cm-1_per_GPa": 11.3, "kinetic_energy_and_motion": "S 100%; stretches In–S"}], "bulk_modulus_GPa": 64}, "structure": {"origin_choice": 2, "cell": {"a": 11.052}, "sites": [["In", "8a", 0.125, 0.125, 0.125], ["In", "16d", 0.5, 0.5, 0.5], ["S", "32e", 0.2585, 0.2585, 0.2585]], "relaxed_in": "r²SCAN", "starting_structure": "a calculated one from the Materials Project"}, "ground_state": {"method": "r²SCAN", "program": "dft", "energy_above_hull_meV_per_atom": 74, "magnetic_order": "none"}, "notes_on_the_results": {"notes": ["If it's really a metal, free electrons largely hide the infrared lines.", "A separate calculation of its harmonic spectrum, by frozen waves, found no imaginary mode at its own wavevectors.", "The remaining notes are on the crystal's structure and ground state.", "Another structure of this formula, one from Alexandria in space group R-3m, lies 17 meV per atom below the crystal."]}, "run_times": {"this_property": ["r²SCAN relaxation in a fixed cell, 3 runs (14 atoms, 7×7×7 k-mesh): from 9 s (1 step) to 15 s (3 steps) on 16 vCPUs (AMD EPYC), summing to 38 s.", "r²SCAN DFPT Γ-point phonons with their ground state, 3 runs (14 atoms, 7×7×7 k-mesh): 7.8 to 8.6 min each on 16 vCPUs (AMD EPYC), summing to 24 min.", "Together these used 6.6 vCPU-hours."]}}